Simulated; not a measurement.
{"formula": "PtSeO3", "space_group": "C2/m", "property": "band gap", "method": {"name": "HSE06, without phonons or spin–orbit coupling, but for the values that name the coupling", "program": "dft", "known_error": "We have no test on such crystals, and in our tests on nine compounds of Pd, Pt or Ir without moments, none an oxide, fluoride or chloride, HSE06 missed the measured gap by 0.3 eV on average, either way."}, "notes": ["The change that spin–orbit coupling makes to the gap is from HSE06 made self-consistent with it.", "Coordinates of k are in the reciprocal axes of the conventional cell."], "caution": "The crystal's structure or ground state is in some doubt; see the notes after the results.", "structure": {"cell": {"a": 6.775, "b": 6.977, "c": 6.96, "beta": 117.62}, "sites": [["Pt", "4e", 0.25, 0.25, 0], ["Se", "4i", 0.1756, 0, 0.3633], ["O", "4i", 0.1055, 0, 0.8616], ["O", "8j", 0.2234, 0.3054, 0.7057]], "relaxed_in": "r²SCAN+rVV10", "starting_structure": "a calculated one from the Alexandria database"}, "values": {"band_gap_eV": 2.1, "gap_type": "indirect", "valence_top_at": "zone-boundary point k = (0, 0, 0.5)", "conduction_bottom_at": "Γ", "least_direct_gap_eV": 2.14, "least_direct_gap_at": "Γ", "band_gap_with_spin_orbit_eV": 2.0, "least_direct_gap_with_spin_orbit_eV": 2.03}, "ground_state": {"method": "r²SCAN+rVV10", "program": "dft", "energy_above_hull_meV_per_atom": 95, "band_gap_eV": 0.94, "band_gap_with_spin_orbit_eV": 0.82, "magnetic_order": "none"}, "notes_on_the_results": {"notes": ["The remaining notes are on the crystal's structure and ground state.", "Another structure of this formula, one built by analogy with a form of PdSeO₃, in space group P2_1/m, lies 16 meV per atom below the crystal."]}, "run_times": {"this_property": ["HSE06 single point with band energies (10 atoms, 128 k-points, bands at 2 k-points): 24 s on 16 vCPUs (AMD EPYC).", "HSE06 single point (10 atoms, 30 k-points): 9 s on 16 vCPUs (AMD EPYC).", "HSE06+SOC single point (10 atoms, 30 k-points): 44 s on 16 vCPUs (AMD EPYC).", "Together these used 21 vCPU-minutes."]}}